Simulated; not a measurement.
{"formula": "ScAl2", "space_group": "Fd-3m", "property": "relaxed structure and ground state", "method": {"name": "MS2", "program": "VASP 6.6.1", "in_general": "The crystal is relaxed with density functional theory in VASP, a plane-wave PAW code, using MS2, a meta-GGA functional, with spin. DFT starts from a learned potential's guess (PET-MAD or PET-OMat) where that lies near the starting structure, and from the starting structure too where the guess goes far. A few collinear magnetic orders are tried wherever a moment survives, and the relaxation keeps the starting symmetry unless such an order lowers it. All this is at 0 K, for perfectly ordered crystals, without zero-point energy, spin–orbit coupling, a Hubbard U or long-range dispersion forces. VASP gives the energies, forces and stresses, and our own optimiser moves the atoms and the cell, with the stress corrected for the finite cutoff. In our tests, runs on one structure settled in states up to 0.17 eV per atom apart, and volumes were up to 8% too small."}, "structure": {"origin_choice": 2, "cell": {"a": 7.552}, "sites": [["Sc", "8a", 0.125, 0.125, 0.125], ["Al", "16d", 0.5, 0.5, 0.5]], "relaxed_in": "MS2", "starting_structure": "a calculated one from the Materials Project", "before_relaxation": {"space_group": "Fd-3m", "origin_choice": 2, "cell": {"a": 7.555}, "sites": [["Sc", "8a", 0.125, 0.125, 0.125], ["Al", "16d", 0.5, 0.5, 0.5]]}}, "values": {"volume_Å3_per_atom": 17.95, "density_g_per_cm3": 3.05, "formation_energy_eV_per_atom": -0.493, "band_gap_eV": 0.0, "magnetic_order": "none"}, "notes_on_the_results": {"notes": ["Relaxed ScAl₂: space group Fd-3m, 6 atoms in the primitive cell, 17.95 Å³ per atom, 3.05 g/cm³", "Neighbours: Sc has 12 Al at 3.13 Å and 4 Sc at 3.27 Å. Al has 6 Al at 2.67 Å and 6 Sc at 3.13 Å [icosahedron].", "Formation energy: −0.493 eV per atom, from hcp Sc (space group P6_3/mmc, ferromagnetic in MS2, unlike the real metal) and fcc Al (space group Fm-3m).", "Magnetism: no moments. No lower state came from starting with parallel spins.", "Band gap (MS2): none, so it is a metal. The density of states at the Fermi level, averaged over about 0.1 eV, is 0.56 per eV per atom."]}, "run_times": {"this_calculation": ["VASP, MS2 single point, 4 runs (6 atoms): from 23 s (6×6×6 k-mesh, light settings) to 60 s (6×6×6 k-mesh, spin-polarised, light settings) on 4 vCPUs (Intel Xeon), summing to 2.9 min.", "The learned potential PET-OMat, finite-difference Hessian to precondition DFT's relaxation (6 atoms): 6 s on 4 vCPUs (Intel Xeon).", "VASP, MS2 relaxation (6 atoms, 6×6×6 k-mesh, 3 steps): 92 s on 4 vCPUs (Intel Xeon).", "VASP, MS2 single point with band energies (6 atoms, 432 k-points, bands at 45 k-points): 1.9 min on 4 vCPUs (Intel Xeon).", "Together these used 26 vCPU-minutes."]}}